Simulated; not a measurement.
{"formula": "Sb2Se3", "space_group": "Pnma", "property": "the optical frequencies, with the atoms that move in each", "method": {"name": "lattice dynamics at Γ, starting from the crystal as relaxed in AM05", "program": "VASP 6.6.1", "run_in": "AM05", "as_run": ["VASP calculated the vibrations at Γ from displacements in AM05, for the relaxed crystal."], "in_general": "The harmonic frequencies at the zone centre of the primitive cell are calculated in the ground state's own method and magnetic order, for a metal or an insulator. They leave out the longitudinal shift, anharmonicity and the rest of the zone, so they can't show that a crystal is stable. Against 15 or more crystals' measurements, r²SCAN's and HSE06's highest frequency was typically 2 or 3% off, more if soft. Our DFT code gives the force constants, or VASP the forces on displaced atoms, from which our own scripts take them. The scripts impose the crystal's symmetry and the acoustic sum rule, and find the modes."}, "notes": ["VASP calculated the vibrations at Γ from displacements in AM05, for the relaxed crystal."], "caution": "Some of these results are doubtful; see the notes after them.", "values": {"lowest_optical_vibration_at_Γ_in_cm⁻¹": 10, "highest_vibration_at_Γ_without_the_longitudinal_shift_in_cm⁻¹": 222}, "structure": {"cell": {"a": 12.237, "b": 3.976, "c": 11.385}, "sites": [["Sb", "4c", 0.0311, 0.25, 0.1702], ["Sb", "4c", 0.3565, 0.25, 0.9639], ["Se", "4c", 0.0495, 0.25, 0.6322], ["Se", "4c", 0.2091, 0.25, 0.3075], ["Se", "4c", 0.3711, 0.25, 0.55]], "relaxed_in": "AM05", "starting_structure": "a measured one from the Crystallography Open Database"}, "notes_on_the_results": {"notes": ["Optical vibrations at Γ in cm⁻¹, each with the element that has the largest share of its kinetic energy: 10 (54% Sb), 27 (57% Sb), 28 (54% Sb), 35 (67% Sb), 41 (74% Sb), 44 (85% Sb), 46 (85% Sb), 47 (54% Se), 50 (56% Sb), 50 (77% Sb), 51 (77% Sb), 54 (73% Sb), 54 (72% Sb), 59 (65% Sb), 62 (50% Se), 66 (54% Sb), 66 (57% Sb), 79 (52% Se), 82 (50% Sb), 87 (59% Se), 87 (70% Se), 88 (59% Se), 92 (64% Se), 94 (72% Se), 96 (66% Se), 97 (60% Se), 102 (51% Se), 109 (95% Se), 112 (96% Se), 114 (95% Se), 116 (93% Se), 124 (95% Se), 124 (96% Se), 127 (90% Se), 129 (84% Se), 129 (90% Se), 130 (88% Se), 143 (72% Se), 145 (72% Se), 145 (75% Se), 146 (78% Se), 154 (86% Se), 157 (86% Se), 170 (71% Se), 171 (69% Se), 177 (73% Se), 181 (53% Se), 181 (50% Sb), 182 (72% Se), 184 (67% Se), 196 (61% Se), 198 (58% Se), 202 (61% Se), 206 (58% Se), 207 (57% Se), 216 (56% Se), 222 (57% Se). In a polar crystal these are the transverse frequencies.", "The lowest frequency is too near zero to tell whether the crystal would distort, since for such a vibration a real one under 20 cm⁻¹ can't be told from an imaginary one.", "Each element's frequency in cm⁻¹, if one of its atoms moved in every primitive cell, all in step, with the other atoms held, as a root mean square over sites and directions: Sb 112 and Se 131. That leaves out the forces between an atom and its own copies, the nearest 4.0 Å away, so an atom that moved alone could be far faster. The root mean square of all the frequencies at Γ, with the three acoustic ones as zero, is 124 cm⁻¹."], "on_the_method": {"caveats": ["The lowest frequency is too near zero to tell whether the crystal would distort, since for such a vibration a real one under 20 cm⁻¹ can't be told from an imaginary one."]}}, "run_times": {"this_calculation": ["VASP, AM05 forces in one displaced cell for Γ phonons, 20 runs (20 atoms, 84 k-points): 4.6 to 12 min each on 16 vCPUs (AMD EPYC), summing to 2.5 h."]}}